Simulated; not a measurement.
{"formula": "YMg5", "space_group": "P-62m", "property": "optical response and colour of a metal", "method": {"name": "r²SCAN", "program": "dft", "known_error": "In our tests on 21 metals, its reflectance near 633 nm missed the measured one by 4 percentage points in the median, but by 19 to 28 in copper, TiN and AuAl₂, and in an earlier test by 38 in VN."}, "notes": ["The spectrum is that of independent particles, without local fields or spin–orbit coupling. The free electrons' damping isn't calculated, but taken as 0.1 eV. The transitions between bands are smeared by 0.1 eV, and their lifetimes, which would smooth peaks and dips, are left out.", "A reflectance is a flat surface's at normal incidence, and the colour is that of its mirror reflection in daylight. They and ε are means over polarisations. The film is free-standing and has that mean ε, and the sunlight is AM1.5G. The sphere is far smaller than the wavelength, and a value for a range is a mean over photon energy. The dip is the lowest clear local minimum from 390 to 750 nm, and its place is only rough.", "The lowest plasmon is taken as the first energy at which ε₁ rises through zero with an ε₂ under 2, or under 5 if that zero is sharp. The strongest peak of energy loss can lie far higher. Over 8 eV ε₁ often grazes zero, so the plasmon can be many eV wide, and another zero could have counted. Its energy hasn't been tested against measurement."], "caution": "The crystal's structure or ground state is in some doubt; see the notes after the results.", "structure": {"cell": {"a": 5.769, "c": 5.096}, "sites": [["Y", "1a", 0, 0, 0], ["Mg", "2c", "1/3", "2/3", 0], ["Mg", "3g", 0.382, 0, 0.5]], "relaxed_in": "r²SCAN", "starting_structure": "a calculated one from the Open Quantum Materials Database"}, "values": {"unscreened_plasma_energy_of_free_electrons_eV": 4.13, "least_unscreened_plasma_energy_over_polarisations_eV": 3.67, "polarisation_of_plasmon_and_onset": "across c", "lowest_plasmon_eV": 10.99, "interband_onset_eV": null, "reflectance_percent": {"450 nm": 73, "550 nm": 71, "633 nm": 66, "650 nm": 66}, "permittivity_at_633_nm": {"ε1": -9.6, "ε2": 21}, "dip_in_reflectance": {"wavelength_nm": 650, "reflectance_percent": 66}, "interband_ε2": {"0.5 eV": 95, "0.75 eV": 71, "1 eV": 46, "1.25 eV": 37, "1.5 eV": 30, "2 eV": 22, "3 eV": 7.6, "5 eV": 1.9}, "plasmonic_quality_−ε1/ε2_at_633_nm": 0.46, "colour_CIELAB": {"L*": 87, "a*": -2, "b*": -2, "C*": 3}, "sunlight_absorbed_by_an_opaque_piece_percent": 28, "daylight_through_a_10_nm_film_percent": 19, "width_of_hyperbolic_range_eV": 0.0, "absorption_of_a_small_sphere_in_water_um2_per_um3": {"400 to 700 nm": 13, "700 to 1350 nm": 3.7}, "mean_interband_ε2_from_800_to_2500_nm": 52}, "ground_state": {"method": "r²SCAN", "program": "dft", "energy_above_hull_meV_per_atom": 49, "magnetic_order": "none"}, "notes_on_the_results": {"notes": ["The free electrons' plasma energy is 4.13 eV (4.3 across c and 3.7 along c). The plasmon is given for light polarised across c, where the crystal conducts best. With the transitions between bands, the lowest plasmon lies at 10.99 eV, where that polarisation's ε₁ rises through zero and ε₂, with the free electrons' part, is 0.12.", "For light polarised across c, the ε₂ of the transitions between bands is already over 1 at 0.3 eV, the lowest energy that is looked at, so no onset is given. A clear window, in which it stays under 1 just above the plasmon, is looked for only where the plasmon lies under 5 eV.", "At 633 nm, depending on the polarisation, it reflects 70% across c and 60% along c, a contrast of 10 points.", "The absorption of a small sphere of it in water has no strong, clear peak between 0.5 and 5 eV, but rises to 219 μm² per μm³ by 5 eV. The sphere's plasmon needs ε₁ near −3.5 and a small ε₂.", "The remaining notes are on the crystal's structure and ground state.", "Another structure of this formula, one from Alexandria in space group Cmmm, lies 26 meV per atom below the crystal."]}, "run_times": {"this_property": ["r²SCAN single point with independent-particle optics (6 atoms, 576 k-points, 79 bands, k·p interpolation between the k-points): 79 s on 4 vCPUs (Intel Xeon)."]}}